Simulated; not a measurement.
{"formula": "Tl2AgI3", "space_group": "R-3", "property": "orbital make-up of the electronic states", "method": {"name": "r²SCAN+rVV10, with Löwdin's projections of the states", "program": "our DFT code", "known_error": "In our tests on 61 crystals, our DFT code and VASP agreed within 0.05 eV on a centre and 1 point on a share nine times in ten, but another choice of orbitals often changes a share by 10 to 60% of itself, and typically moves a centre by 0.1 eV, or by 0.3 for an early metal's d and 0.7 for a metal's p."}, "notes": ["Our DFT code projects the states on free atoms' orbitals, made orthogonal by Löwdin's method, and our own script averages over energy, so counts and shares are approximate.", "A shell's centre is the mean energy of the middle 80% of its filled states, over all its element's atoms, and its marks are the means around their 10% and 90% points. Its count includes its share of the bonds, so a formally empty shell has one too.", "Energies are from the valence-band top, and states are counted down to −12 eV, or −17 for Tl 6s, Tl 6p and I 5p. A shell may have gaps between its marks, so its centre is a mean and needn't be a level. Weight in a distant band can pull a mark far out, and the centre too.", "The shares of the highest filled and the lowest empty state are means over any states that are degenerate with them. Those within 0.3 eV can differ, since a flatter band nearby can outweigh that state.", "The rest of the states lies in shells that aren't named, such as most elements' outer s, or in no orbital, as between the atoms. Most metals' empty p shells aren't projected on, so their neighbours' counts and shares take in part of that weight.", "These states are calculated without spin–orbit coupling, which would split I 5p and Tl 6p.", "The remaining notes are on the crystal's structure and ground state.", "r²SCAN+rVV10 puts Cu's and Ag's filled d levels too high, so such a compound's gap is typically 1 to 2 eV too narrow, and can close.", "With spin–orbit coupling a gap in r²SCAN+rVV10 is usually too narrow, so it needn't be nearer the real one than the gap without."], "caution": "The crystal's structure or ground state is in some doubt; see the notes after the results.", "structure": {"cell": {"a": 10.412, "c": 19.757}, "sites": [["Tl", "18f", 0.032, 0.4059, 0.076], ["Ag", "3a", 0, 0, 0], ["Ag", "6c", 0, 0, 0.1567], ["I", "3b", 0, 0, 0.5], ["I", "6c", 0, 0, 0.2973], ["I", "18f", 0.0032, 0.2478, 0.9104]], "relaxed_in": "r²SCAN+rVV10", "starting_structure": "a measured one from the Crystallography Open Database"}, "values": {"filled_shells": {"Tl 6s": {"electrons_per_atom": 1.9, "centre_eV": -4.07, "lower_mark_eV": -5.3, "upper_mark_eV": -0.7}, "Tl 6p": {"electrons_per_atom": 1.0, "centre_eV": null, "lower_mark_eV": null, "upper_mark_eV": -0.9}, "Ag 4d": {"electrons_per_atom": 9.9, "centre_eV": -2.84, "lower_mark_eV": -3.6, "upper_mark_eV": -1.1}, "I 5p": {"electrons_per_atom": 5.3, "centre_eV": -1.62, "lower_mark_eV": -3.9, "upper_mark_eV": -0.4}}, "shares_within_0.3_eV_of_the_valence_band_top_percent": {"I 5p": 73, "Ag 4d": 14, "Tl 6s": 10, "Tl 6p": 2, "the rest": 1}, "shares_within_0.3_eV_of_the_conduction_band_bottom_percent": {"Tl 6p": 55, "I 5p": 7, "Tl 6s": 2, "the rest": 36}, "shares_of_the_highest_filled_state_percent": {"I 5p": 73, "Tl 6s": 13, "Ag 4d": 12, "Tl 6p": 1, "the rest": 1}, "shares_of_the_lowest_empty_state_percent": {"Tl 6p": 55, "I 5p": 4, "Tl 6s": 2, "Ag 4d": 1, "the rest": 39}}, "ground_state": {"method": "r²SCAN+rVV10", "program": "our DFT code", "energy_above_hull_meV_per_atom": 0, "magnetic_order": "none"}, "notes_on_the_results": {"notes": ["Part of Tl 6p lies far down, among the s bands, which pull its lower mark down to −12.0 eV, and can pull its centre too, which comes out at −3.71 eV, so neither is given as a value.", "The remaining notes are on the crystal's structure and ground state.", "The ground state's band edges weren't searched for again with spin–orbit coupling, so its gap with that may be too wide."]}, "run_times": {"this_property": ["Our DFT code, r²SCAN+rVV10 single point with density of states (18 atoms, 3×3×3 k-mesh, 7×7×7 k-mesh for the density of states): 56 s on 16 vCPUs (AMD EPYC)."]}}